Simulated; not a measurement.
{"formula": "Mg4Ir2InSi", "space_group": "P-6m2", "property": "Mössbauer parameters", "of": {"nucleus": "193Ir"}, "method": {"name": "r²SCAN", "program": "dft", "known_error": "These runs use's own PAW data, which differ from the ground state's."}, "notes": ["Spin–orbit coupling is left out, which can move the gradients at and beside Ir and In. In our tests it moved some heavy elements' by next to nothing, and Bi's in Bi₂Se₃ by over half.", "The line was fitted to shifts from −2.26 to +0.26 mm/s, so one outside that range may be further off."], "caution": "Some of these results are doubtful; see the notes after them.", "values": {"sites": {"Ir1": {"isomer_shift_mm_per_s": 0.36, "quadrupole_splitting_mm_per_s": -2.02, "Vzz_1e21_V_per_m2": -13.1, "asymmetry": 0, "Vzz_axis": "along c"}, "Ir2": {"isomer_shift_mm_per_s": 0.36, "quadrupole_splitting_mm_per_s": null}}, "mean_isomer_shift_mm_per_s": 0.36}, "structure": {"cell": {"a": 4.398, "c": 8.602}, "sites": [["Mg", "2g", 0, 0, 0.3342], ["Mg", "2h", "1/3", "2/3", 0.1736], ["Ir", "1a", 0, 0, 0], ["Ir", "1d", "1/3", "2/3", 0.5], ["In", "1e", "2/3", "1/3", 0], ["Si", "1f", "2/3", "1/3", 0.5]], "relaxed_in": "r²SCAN", "starting_structure": "a calculated one from the Open Quantum Materials Database"}, "ground_state": {"method": "r²SCAN", "program": "dft", "energy_above_hull_meV_per_atom": 98, "magnetic_order": "none"}, "notes_on_the_results": {"notes": ["The parameters are for atoms at rest. Velocities are for the γ ray of 73 keV. The splitting has the sign of eQVzz, for the ground level's tabulated quadrupole moment Q of +751 mb (Stone, IAEA, INDC(NDS)-0833, 2021). A site's number counts its element's sites in the structure's order.", "At Ir1, a coarser mesh of k-points changes the quadrupole splitting by 0.32 mm/s.", "At Ir2 the quadrupole splitting comes out as 0.09 mm/s in size. That isn't given as a value, since a coarser mesh of k-points changes it by 0.28 mm/s.", "By Löwdin's projections in the DFT code, Ir1's d orbitals hold 8.57 electrons, and dxy + dx²−y² − (dxz + dyz)/2 − dz² is −0.12, with z along the axis of Vzz. These counts move charge from anions to cations, so they compare only between sites with like neighbours, and to about 0.03 electron. A positive imbalance makes Vzz more positive, but uneven p orbitals, which aren't counted, often outweigh it.", "The isomer shift is against Ir metal, from the density at the nucleus by a straight line that is fitted to the measured shifts of 7 sites. So few sites make the known error itself unsure, and five of them are complex ions, which we calculated in salts of our own choice."]}, "run_times": {"this_property": ["r²SCAN single point with electric field gradients (8 atoms, 3,610 k-points): 75 s on 4 vCPUs (Intel Xeon).", "r²SCAN single point with electric field gradients on a coarser k-mesh as a check (8 atoms, 1,800 k-points): 72 s on 4 vCPUs (Intel Xeon).", "r²SCAN single point (8 atoms, 726 k-points): 18 s on 4 vCPUs (AMD EPYC).", "Together these used 11 vCPU-minutes."]}}